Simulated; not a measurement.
{"formula": "K2(PF6)Br", "space_group": "C2/m", "property": "effective masses", "method": {"name": "r²SCAN without spin–orbit coupling or phonons, as the bare bands' conductivity masses, averaged over each edge's carriers at 300 K", "program": "The DFT code and BoltzTraP2 26.3.1", "known_error": "We have no test on bands as narrow as its holes', whose masses depend strongly on the functional, and whose real carriers often hop as small polarons, while in our tests the electrons' masses of 12 semiconductors were 8% off HSE06's."}, "notes": ["A carrier's mass is the harmonic mean over directions.", "The distance to the next band is the least at one k-point, among the states within 0.1 eV of the edge.", "A density-of-states mass gives the effective density of states at 300 K, and can lie under the conductivity mass where a band isn't parabolic.", "Values are capped at 50 mₑ. A heavier mass is only rough, and the interpolation's noise can make it far too light.", "Coordinates of k are in the reciprocal axes of the conventional cell.", "The remaining notes are on the crystal's structure and ground state.", "The gap of a halide in r²SCAN is typically 25 to 35% too narrow, by our tests."], "caution": "Some of these results are doubtful; see the notes after them.", "structure": {"cell": {"a": 8.801, "b": 5.051, "c": 8.719, "beta": 108.01}, "sites": [["K", "4i", 0.2461, 0, 0.7209], ["P", "2a", 0, 0, 0], ["Br", "2d", 0, 0.5, 0.5], ["F", "4i", 0.1563, 0, 0.1591], ["F", "8j", 0.0798, 0.2259, 0.9191]], "relaxed_in": "r²SCAN", "starting_structure": "a calculated one from the Alexandria database"}, "values": {"electron_mass_mₑ": 0.53, "electron_masses_by_direction_mₑ": {"along b": 0.48, "at 2° from a": 0.5, "at 2° from the normal to the ab plane": 0.65}, "electron_density_of_states_mass_mₑ": 0.53, "effective_density_of_conduction_states_at_300_K_per_cm3": 9.6e+18, "conduction_bottom_at": "Γ", "distance_to_the_next_conduction_band_eV": 1.75, "hole_mass_mₑ": 42, "hole_masses_by_direction_mₑ": {"along b": 32, "at 6° from a": 34, "at 6° from the normal to the ab plane": "over 50"}, "hole_density_of_states_mass_mₑ": 32, "effective_density_of_valence_states_at_300_K_per_cm3": 4.5e+21, "valence_top_at": "near k = (1, 0.25, −0.5)", "distance_to_the_next_valence_band_eV": 0.0}, "ground_state": {"method": "r²SCAN", "program": "dft", "energy_above_hull_meV_per_atom": 22, "magnetic_order": "none"}, "notes_on_the_results": {"notes": ["Holes, whose edge lies at a point near k = (1, 0.25, −0.5): 31.6 mₑ along b, 33.5 at 6° from a and 110 at 6° from the normal to the ab plane, with a harmonic mean of 42.4. Their density-of-states mass, with all bands and valleys, is 31.9 mₑ. At the edge's own wavevector, the next band lies 0.28 eV lower. Among the states within 0.1 eV of the edge, that vertical distance falls to zero.", "HSE06 puts the valence top at Γ, so the holes' masses may differ from these.", "With spin–orbit coupling the valence top is at Γ, so the holes' masses may differ from these.", "The remaining notes are on the crystal's structure and ground state.", "The crystal's relaxation moved far from the starting structure."]}, "run_times": {"this_property": ["r²SCAN single point with band energies, 3 runs (10 atoms, 64 k-points): from 9 s (bands at 1 k-point) to 27 s (bands at 78 k-points) on 4 vCPUs (Intel Xeon), summing to 50 s.", "r²SCAN single point with band energies, 4 runs (10 atoms, 64 k-points): from 9 s (bands at 301 k-points) to 16 s (bands at 320 k-points) on 16 vCPUs (Intel Xeon), summing to 47 s.", "BoltzTraP2, band interpolation and Boltzmann transport (10 atoms, 4 bands, 556 irreducible k-points): 25 s on 4 vCPUs (AMD EPYC).", "Together these used 18 vCPU-minutes."]}}